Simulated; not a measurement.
{"formula": "YMnSi2", "space_group": "P2_1/m", "property": "orbital make-up of the electronic states", "method": {"name": "r²SCAN, with Löwdin's projections of the states", "program": "our DFT code", "known_error": "In our tests on 61 crystals, our DFT code and VASP agreed within 0.05 eV on a centre and 1 point on a share nine times in ten, but another choice of orbitals often changes a share by 10 to 60% of itself, and typically moves a centre by 0.1 eV, or by 0.3 for an early metal's d and 0.7 for a metal's p."}, "notes": ["Our DFT code projects the states on free atoms' orbitals, made orthogonal by Löwdin's method, and our own script averages over energy, so counts and shares are approximate.", "A shell's centre is the mean energy of the middle 80% of its filled states, over all its element's atoms, and its marks are the means around their 10% and 90% points. Its count includes its share of the bonds, so a formally empty shell has one too.", "Energies are from the Fermi level, and states are counted down to −12 eV, or −17 for Y 4d and Si 3p. A shell may have gaps between its marks, so its centre is a mean and needn't be a level. Weight in a distant band can pull a mark far out, and the centre too.", "Densities of states are of both spins, and are converged to about 5%, except beside narrow peaks and in dips. Those at the Fermi level are averaged over about 0.1 eV, so beside a steep edge they take in its tail.", "The rest of the states lies in shells that aren't named, such as most elements' outer s, or in no orbital, as between the atoms. Most metals' empty p shells aren't projected on, so their neighbours' counts and shares take in part of that weight.", "The d shell of Y is wide enough to take in part of the neighbours' states, so its weight in the filled states and at the Fermi level can be too high.", "The remaining notes are on the crystal's structure and ground state.", "r²SCAN can give a metal moments that are too large, or that the real one lacks, and can choose the wrong order."], "values": {"filled_shells": {"Y 4d": {"electrons_per_atom": 2.3, "centre_eV": -2.67, "lower_mark_eV": -7.8, "upper_mark_eV": -0.4}, "Mn 3d": {"electrons_per_atom": 5.9, "centre_eV": -2.39, "lower_mark_eV": -4.4, "upper_mark_eV": -0.7}, "Si 3p": {"electrons_per_atom": 3.0, "centre_eV": -3.77, "lower_mark_eV": -7.6, "upper_mark_eV": -1.4}}, "states_at_the_fermi_level_per_eV_per_atom": 0.4, "mean_states_per_eV_per_atom_in_ranges_from_the_fermi_level": {"−1.5 to 0 eV": 0.52, "−0.3 to 0 eV": 0.43, "0 to 0.3 eV": 0.41, "0 to 1.5 eV": 0.48}, "shares_at_the_fermi_level_percent": {"Mn 3d": 42, "Y 4d": 30, "Si 3p": 17, "the rest": 11}, "states_at_the_fermi_level_per_eV_per_atom_of_its_element": {"Y 4d": 0.48, "Mn 3d": 0.68, "Si 3p": 0.14}}, "structure": {"cell": {"a": 4.491, "b": 3.792, "c": 8.274, "beta": 98.83}, "sites": [["Y", "2e", 0.0598, 0.25, 0.1947], ["Mn", "2e", 0.3913, 0.25, 0.6136], ["Si", "2e", 0.4653, 0.25, 0.9099], ["Si", "2e", 0.8575, 0.25, 0.5303]], "relaxed_in": "r²SCAN", "starting_structure": "a calculated one from the Alexandria database"}, "ground_state": {"method": "r²SCAN", "program": "our DFT code", "energy_above_hull_meV_per_atom": 7, "magnetic_order": "antiferromagnetic"}, "notes_on_the_results": {"notes": ["Within 1.5 eV of the Fermi level the density of states, per eV and atom and averaged over about 0.1 eV, is highest (0.70) at +1.35 eV. Within 1.5 eV of the Fermi level it is lowest (0.34) at +0.55 eV.", "The remaining notes are on the crystal's structure and ground state.", "The crystal lies 7 meV per atom above another structure of this formula, one built by analogy with a form of SmMnSi₂, in space group Cmcm."]}, "run_times": {"this_property": ["Our DFT code, r²SCAN single point with density of states (16 atoms, 225 k-points, 1,088-point k-mesh for the density of states, spin-polarised): 2.8 min on 16 vCPUs (Intel Xeon)."]}}